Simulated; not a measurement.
{"formula": "La11Mn3C18", "space_group": "R-3", "property": "effective masses", "method": {"name": "r²SCAN without spin–orbit coupling or phonons, as the bare bands' conductivity masses, averaged over each edge's carriers at 300 K", "program": "The DFT code and BoltzTraP2 26.3.1", "known_error": "We have no test on the edges of a gap that may lie between d levels, whose masses depend strongly on the functional."}, "notes": ["A carrier's mass is the harmonic mean over directions.", "The distance to the next band is the least at one k-point, among the states within 0.1 eV of the edge.", "Coordinates of k are in the reciprocal axes of the conventional cell.", "The remaining notes are on the crystal's structure and ground state.", "In an intermetallic compound, boride, carbide or silicide of a transition metal, the gap in r²SCAN can be too wide as well as too narrow."], "values": {"electron_mass_mₑ": 1.5, "electron_masses_by_direction_mₑ": {"in the ab plane": 1.4, "along c": 1.5}, "electron_density_of_states_mass_mₑ": 1.3, "effective_density_of_conduction_states_at_300_K_per_cm3": 3.9e+19, "conduction_bottom_at": "Γ", "distance_to_the_next_conduction_band_eV": 0.01, "hole_mass_mₑ": 1.2, "hole_masses_by_direction_mₑ": {"in the ab plane": 2.1, "along c": 0.62}, "hole_density_of_states_mass_mₑ": 3.2, "effective_density_of_valence_states_at_300_K_per_cm3": 1.5e+20, "valence_top_at": "near k = (0.09, 0.02, 0.51)", "distance_to_the_next_valence_band_eV": 0.0}, "structure": {"cell": {"a": 15.227, "c": 15.966}, "sites": [["La", "6c", 0, 0, 0.1348], ["La", "6c", 0, 0, 0.3615], ["La", "18f", 0.0843, 0.2417, 0.419], ["La", "18f", 0.0889, 0.5151, 0.7474], ["La", "18f", 0.0899, 0.2421, 0.7512], ["Mn", "18f", 0.0039, 0.3285, 0.2498], ["C", "18f", 0.0434, 0.2477, 0.5849], ["C", "18f", 0.0471, 0.2387, 0.2492], ["C", "18f", 0.0486, 0.2532, 0.9164], ["C", "18f", 0.0661, 0.1611, 0.2489], ["C", "18f", 0.0823, 0.1873, 0.9163], ["C", "18f", 0.0841, 0.1877, 0.5849]], "relaxed_in": "r²SCAN", "starting_structure": "a measured one from the Crystallography Open Database"}, "ground_state": {"method": "r²SCAN", "program": "dft", "energy_above_hull_meV_per_atom": 0, "magnetic_order": "none"}, "run_times": {"this_property": ["r²SCAN single point with band energies, 7 runs (64 atoms, 3×3×3 k-mesh): from 23 s (bands at 1 k-point) to 6.4 min (bands at 320 k-points) on 16 vCPUs (AMD EPYC), summing to 22 min.", "BoltzTraP2, band interpolation and Boltzmann transport (64 atoms, 15 bands, 400 irreducible k-points): 6 s on 4 vCPUs (Intel Xeon).", "Together these used 5.9 vCPU-hours."]}}